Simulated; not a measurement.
{"reaction": "[Fe(C₆H₅O₂)(H₂O)₄]⁺ ⇌ [Fe(C₆H₄O₂)(H₂O)₄] + H⁺", "what": "Loss of a proton from Fe(II) with 1 × catecholate, at a net charge of +1", "ligand": {"name": "catecholate", "as_a_neutral_molecule": "C₆H₆O₂", "SMILES_without_its_movable_protons,_and_with_its_donors_numbered": "[O-:1]c1ccccc1[O-:2]"}, "about": "An equilibrium in water at 25 °C and infinite dilution, of the sort that decides what wet etches, cleans and polishes dissolve and keep in solution. A complex here has one central atom, and is given in its lowest form found, with whatever number of bound waters that has. Ions and ligands are crossed to fill series, so many of these species would really precipitate, polymerise or react further, or form too slowly to be seen, and none of that is considered.", "series": ["Loss of a proton from M(II) with 1 × catecholate, at a net charge of +1", "Loss of a proton from Fe(II) with 1 × L, at a net charge of +1", "Loss of a proton from Fe(II) with n × catecholate, at a net charge of +3 − 2n", "Loss of a proton from Fe(II) with 1 × catecholate, at a net charge of q"], "method": {"solvent": "There are two models of the water, both inside a continuum. The fuller one gives each solute 12 explicit outer waters, beyond any that are bound to its centre. The other has no outer waters. The continuum has no hydrogen bonds, and hydrates small or highly charged ions too weakly, so without outer waters a reaction that neutralises charge is often too favourable by many powers of ten.", "structures": "The learned potential OrbMol-v2, with a cheap continuum and corrections from DFT, searched the number of bound waters, the donors, the protons' places, the shape and the conformation. The lowest forms were then relaxed in B3LYP-D4 by PySCF, in C-PCM water with SMD's radii, with def2-SVP on H to F, def2-TZVP on heavier atoms (less the main groups' f functions), and diffuse functions on N, chalcogens and halogens. They were ranked by their free energy in ωB97M-V, the main method, less 8 kJ/mol for each bound water, which is our estimate of its gain from outer waters. The lowest was given outer waters, as were any close second and any likely form with one or two more bound waters, which may last only among outer ones. The lowest of those was then taken, by that method and the potential's vibrations, or by DFT's own where those were in doubt. It's used in every method. The model with no outer waters uses the form from which that cluster was begun, which needn't be its own lowest. Except under its clusters, a species is described below as it is with no outer waters.", "outer_waters": "The learned potential searched about 250 arrangements of the outer waters on that form, and B3LYP-D4 relaxed the whole of the likeliest cluster in which the solute keeps its protons and ligands. Its vibrations are from one-sided differences of DFT's forces, less the potential's estimate of their anharmonic error. A solute X has the chemical potential of X(H₂O)₁₂, less that of (H₂O)₁₂ at a twelfth of the liquid's concentration. One minimum so stands for the liquid's many arrangements. Bound waters may come off as it relaxes, which leaves more than 12 outer ones, and those further ones are subtracted at water's own chemical potential. The solute's conformation isn't searched again among the waters, so it may keep an inner hydrogen bond that they would really open. A free ligand, or an ion with only water's ligands, usually has the mean of two or three independent searches. Any CCSD(T) value with outer waters is ωB97M-V's, plus what CCSD(T) changes in the reaction without them, in which each proton is for this counted as H₃O⁺ less H₂O. There is none if a species has another form among the waters.", "free_energies": "All methods share the terms for nuclear motion: a rigid rotor with B3LYP-D4's unscaled harmonic vibrations, from differences of its forces, with Grimme's free-rotor entropy for modes under about 100 cm⁻¹. Small imaginary wavenumbers, which waters' nearly free turns often give, count as real. The terms include the spin's multiplicity and the symmetry number, which for a complex and its clusters is that of its donors on the nearest ideal polyhedron, halved if it's chiral and its ligand isn't. A linear complex has the whole molecule's, if that is larger. Other forms, conformers and orbital degeneracy aren't counted. Solutes are at 1 mol/L, and water is the pure liquid.", "energies": "Final energies are single points by PySCF, in the def2-TZVPD basis with density fitting, in SMD's continuum of water at 25 °C, with SMD18's radii for Br and I and at least 2 Å for each metal. Elements past Kr have def2's scalar-relativistic core potentials, and there is no other relativity, no spin–orbit coupling and no counterpoise correction. The second continuum is C-PCM, with 1.2 times the van der Waals radii (1.32 Å for H, and at least 2.4 Å for metals) and no surface tensions. The values in a vacuum are on the same structures. There most ions with two or more negative charges don't bind their last electrons, which only the basis holds in. Open shells are unrestricted. Several fillings of the centre's open shell were tried where its levels lie close.", "water": "With outer waters, a water molecule's chemical potential is the step from (H₂O)₁₂ to (H₂O)₁₃, by the means of about 16 searches of each. Without them, it's that of one molecule in the continuum, at 55.34 mol/L.", "protons": "With outer waters, the proton's chemical potential is calculated, as the step from (H₂O)₁₂ to H⁺(H₂O)₁₂. Without them it isn't calculated: its hydration free energy is −1112.5 kJ/mol, which Tissandier and colleagues derived from measurements (as given by Kelly, Cramer and Truhlar, J. Phys. Chem. B 111, 408).", "properties": "Charges, spins and Wiberg's bond orders are of ωB97M-V's orbitals in SMD, in intrinsic atomic orbitals that are built on the free atoms' Hartree–Fock orbitals. The frontier levels are that calculation's too, where the lowest empty one is often a diffuse state, and the dipole is about the centre of mass.", "tests": "Of 464 species that were searched again with twice the starts, 13 came out over 14 kJ/mol lower with outer waters, which is 2.5 powers of ten in a constant, and 13 as much higher. The largest fall was 25 kJ/mol. Of 925 searches of outer waters on ions that had several, 1 ended over 25 kJ/mol above their middle one, or the lower of two. Such a stray is left out, but wouldn't be noticed in a complex with a ligand, which nearly always has only one. In 189 reactions with no outer waters, ωB97M-V/def2-QZVPPD was 2.9 kJ/mol from the main method on average (4.2% of their free energies' mean size). In 189 reactions with no outer waters, ωB97M-V by Psi4 was 0.9 kJ/mol from the main method on average (1.3% of their free energies' mean size).", "runs": "The runs below include those on rival forms, whose warnings needn't apply to the forms that are used."}, "results": [{"model": "with 12 outer waters", "equation": "[Fe(C₆H₅O₂)(H₂O)₄]⁺ ⇌ [Fe(C₆H₄O₂)(H₂O)₄] + H⁺", "known_error": "Against 183 pKa values of complexes and oxoacids that were measured, or follow from measured constants, ωB97M-V's values with 12 outer waters were 1.6 powers of ten off on average (26% of their mean size), with a mean error of −0.3. The other methods' average misses were: PBE0-D3(BJ) 2.2, r²SCAN-D4 2.6, CCSD(T) 2.1 (on 81). Between like-charged cases that differ only in the ion or the ligand, the 1548 changes were off by 55% of their measured mean size, and 90% of the 1221 of a power of ten or more had the right sign. Within one oxidation state, the 563 changes were off by 80% of their measured mean size, and 85% of the 362 of a power of ten or more had the right sign. The check of ωB97M-V, whose marks were 2 powers of ten, 50% and 85%, was missed. For the 50 with this case's charges, the mean error was −0.1, with a standard deviation of 2.5. Too few have this ion or this ligand to give an error for those.", "scatter": "Independent searches of one solute's outer waters scatter by about 6 kJ/mol, which here is a standard deviation of about 1.4 in the value.", "pKa": {"ωB97M-V": 4.6, "PBE0-D3(BJ)": 4.1, "r²SCAN-D4": 2.4}, "agreement": "The 3 methods agree in sign, and span 2.2, or 48% of ωB97M-V's value. They share the structures and the model of the water, whose errors aren't in that spread."}, {"model": "with no outer waters", "equation": "[Fe(C₆H₅O₂)(H₂O)₄]⁺ ⇌ [Fe(C₆H₄O₂)(H₂O)₄] + H⁺", "known_error": "Against 184 pKa values of complexes and oxoacids that were measured, or follow from measured constants, ωB97M-V's values with no outer waters were 3.7 powers of ten off on average (61% of their mean size), with a mean error of −1.6. The other methods' average misses were: PBE0-D3(BJ) 3.7, r²SCAN-D4 3.6, LC-ωPBE-D3(BJ) 3.8, CCSD(T) 4.3 (on 98). Between like-charged cases that differ only in the ion or the ligand, the 1583 changes were off by 91% of their measured mean size, and 87% of the 1256 of a power of ten or more had the right sign. Within one oxidation state, the 564 changes were off by 118% of their measured mean size, and 85% of the 363 of a power of ten or more had the right sign. The check of ωB97M-V, whose marks were 2 powers of ten, 50% and 85%, was missed. For the 50 with this case's charges, the mean error was −2.6, with a standard deviation of 3.1. Too few have this ion or this ligand to give an error for those.", "pKa": {"ωB97M-V": 7.1, "PBE0-D3(BJ)": 9.2, "r²SCAN-D4": 6.9, "LC-ωPBE-D3(BJ)": 10.0}, "agreement": "The 4 methods agree in sign, and span 3.1, or 44% of ωB97M-V's value. They share the structures and the model of the water, whose errors aren't in that spread.", "in_another_continuum": {"ωB97M-V in C-PCM": 8.2}}], "free_energy's_parts_kJ_per_mol": {"ωB97M-V energy in a vacuum": 1119.1, "ωB97M-V SMD solvation": 83.5, "the protons' cited hydration": -1112.5, "B3LYP-D4 nuclear motion, with spin and symmetry": -49.6, "total with no outer waters": 40.6, "ωB97M-V change to the model with outer waters": -14.2, "total with 12 outer waters": 26.3}, "species": [{"species": "[Fe(C₆H₅O₂)(H₂O)₄]⁺", "spin": "quintet", "spins_tried": ["quintet"], "ωB97M-V_⟨S²⟩": 6.006, "coordination_number": 6, "shape": "octahedral", "opposite_each_other": ["H₂O and H₂O", "H₂O and phenolic O of C₆H₅O₂", "H₂O and phenolic OH of C₆H₅O₂"], "bonds_to_the_centre": [{"donor": "phenolic O of C₆H₅O₂", "B3LYP-D4_lengths_Å": [1.978], "ωB97M-V_bond_orders": [0.31]}, {"donor": "phenolic OH of C₆H₅O₂", "B3LYP-D4_lengths_Å": [2.289], "ωB97M-V_bond_orders": [0.1]}, {"donor": "H₂O", "B3LYP-D4_lengths_Å": [2.154, 2.157, 2.201, 2.202], "ωB97M-V_bond_orders": [0.16, 0.15, 0.14, 0.14]}], "ωB97M-V_charges_e": {"Fe": 1.41, "C₆H₅O₂": -0.75, "H₂O, on average": 0.08}, "ωB97M-V_spin_on_the_centre": 3.77, "the_ligands'_movable_protons_are_on": {"phenolic O, bound to the centre": 1}, "most_positive_proton": {"on": "O", "ωB97M-V_charge_e": 0.435, "B3LYP-D4_bond_length_Å": 0.97}, "ωB97M-V_levels_eV": {"highest filled": -7.825, "lowest empty": 0.457}, "ωB97M-V_dipole_D": 11.46, "ωB97M-V_SMD_solvation_energy_kJ_per_mol": -345.4, "B3LYP-D4_zero_point_energy_kJ_per_mol": 509.9, "symmetry_number": 1, "searched": {"relaxations by the learned potential": 176, "constitutions ranked by DFT": 17, "forms that DFT began to relax": 9}, "other_forms": [{"form": "[Fe(C₆H₅O₂)(H₂O)₅]⁺", "spin": "quintet", "shape": "octahedral", "donors": {"phenolic O of C₆H₅O₂": 1, "H₂O": 5}, "the_ligands'_movable_protons_are_on": {"phenolic O": 1}, "free_energy_above_it_with_no_outer_waters_kJ_per_mol": {"ωB97M-V": 7.6, "PBE0-D3(BJ)": 8.1, "r²SCAN-D4": 5.8, "LC-ωPBE-D3(BJ)": 11.0}}, {"form": "[Fe(C₆H₅O₂)(H₂O)₃]⁺", "spin": "quintet", "shape": "trigonal bipyramidal", "donors": {"phenolic O of C₆H₅O₂": 1, "phenolic OH of C₆H₅O₂": 1, "H₂O": 3}, "the_ligands'_movable_protons_are_on": {"phenolic O, bound to the centre": 1}, "free_energy_above_it_with_no_outer_waters_kJ_per_mol": {"ωB97M-V": 13.0, "PBE0-D3(BJ)": 9.0, "r²SCAN-D4": 13.2, "LC-ωPBE-D3(BJ)": 7.1}}], "B3LYP-D4_harmonic_wavenumbers_cm⁻¹": "19 53 60 76 97 107 112 117 122 124 136 148 155 160 191 210 218 253 256 283 304 307 327 352 360 368 424 466 477 503 511 518 547 577 579 618 750 760 794 870 871 948 993 1045 1103 1145 1157 1237 1286 1311 1379 1486 1525 1572 1575 1578 1582 1624 1649 3171 3177 3185 3197 3755 3756 3758 3759 3778 3830 3832 3832 3835", "B3LYP-D4_atoms_Å": "Fe 0.000 0.000 0.000; O -1.942 -0.162 -0.338; C -2.716 -0.838 0.509; C -4.103 -0.990 0.335; C -4.869 -1.711 1.260; C -4.268 -2.298 2.379; C -2.885 -2.162 2.574; C -2.134 -1.445 1.651; O -0.772 -1.253 1.753; H -4.571 -0.529 -0.539; H -5.946 -1.814 1.102; H -4.865 -2.860 3.101; H -2.388 -2.609 3.439; O -0.073 1.857 1.179; O 0.633 -1.773 -1.141; O 0.631 1.191 -1.680; O 1.975 -0.162 0.853; H -0.387 -1.675 2.537; H -0.602 2.571 0.789; H -0.424 1.744 2.077; H 0.411 -2.620 -0.723; H 0.269 -1.833 -2.039; H 0.318 2.108 -1.736; H 0.524 0.822 -2.572; H 2.110 0.215 1.737; H 2.372 -1.048 0.879", "forms_compared_with_outer_waters": {"about": "Each is from its own search, and as DFT left it. Their free energies are by ωB97M-V and the learned potential's vibrations, and are unsure by about 10 kJ/mol. ", "forms": [{"form": "[Fe(C₆H₅O₂)(H₂O)₄]⁺", "spin": "quintet", "shape": "octahedral", "donors": {"phenolic O of C₆H₅O₂": 1, "phenolic OH of C₆H₅O₂": 1, "H₂O": 4}, "the_ligands'_movable_protons_are_on": {"phenolic O, bound to the centre": 1}, "free_energy_kJ_per_mol": 0}, {"form": "[Fe(C₆H₅O₂)(H₂O)₅]⁺", "spin": "quintet", "shape": "octahedral", "donors": {"phenolic O of C₆H₅O₂": 1, "H₂O": 5}, "the_ligands'_movable_protons_are_on": {"phenolic O": 1}, "free_energy_kJ_per_mol": 9}]}, "its_clusters_with_outer_waters": [{"hydrogen_bonds_given_to_the_outer_waters": 9, "hydrogen_bonds_taken_from_them": 5, "ωB97M-V_charge_on_them_e": 0.33, "B3LYP-D4_bonds_to_the_centre_Å": {"phenolic O of C₆H₅O₂": [2.055], "phenolic OH of C₆H₅O₂": [2.244], "H₂O": [2.13, 2.153, 2.21, 2.235]}, "ωB97M-V_chemical_potential_less_that_with_no_outer_waters_kJ_per_mol": -30.5}], "the_first_cluster's_B3LYP-D4_atoms_Å": "Fe 0.000 0.000 0.000; O -2.033 -0.024 -0.297; C -2.743 -0.917 0.412; C -4.087 -1.212 0.144; C -4.774 -2.166 0.908; C -4.128 -2.836 1.949; C -2.785 -2.549 2.239; C -2.106 -1.597 1.479; O -0.797 -1.257 1.680; H -4.586 -0.688 -0.675; H -5.821 -2.385 0.681; H -4.660 -3.582 2.544; H -2.264 -3.058 3.053; O -0.092 1.863 1.233; O 0.252 -1.842 -1.194; O 0.472 1.270 -1.644; O 2.009 -0.233 0.740; H -0.310 -1.868 2.312; H -0.997 2.232 1.085; H 0.000 1.715 2.211; H -0.261 -2.618 -0.857; H -0.011 -1.747 -2.143; H 0.880 2.124 -1.390; H 0.947 0.946 -2.447; H 2.616 0.506 0.465; H 2.415 -1.041 0.323; O 2.949 -2.281 -0.747; H 2.012 -2.301 -1.046; H 3.375 -1.628 -1.355; O 2.197 -0.513 3.441; H 2.232 -0.393 2.458; H 3.109 -0.429 3.759; O -2.655 2.472 0.480; H -2.682 3.079 -0.275; H -2.546 1.567 0.084; O 0.226 1.353 3.869; H 0.549 2.113 4.376; H 0.983 0.719 3.842; O -0.524 -1.397 -3.768; H -0.807 -2.124 -4.343; H -1.340 -0.865 -3.552; O 1.646 0.205 -3.866; H 0.894 -0.425 -3.999; H 1.671 0.766 -4.655; O 0.597 -2.704 3.359; H 1.037 -3.456 2.935; H 1.304 -2.027 3.496; O -2.610 0.048 -2.910; H -2.555 0.975 -3.184; H -2.421 0.055 -1.929; O 3.927 -0.206 -2.303; H 3.858 0.508 -1.634; H 3.158 -0.068 -2.897; O -1.197 -4.021 -0.386; H -0.651 -4.725 -0.003; H -1.782 -3.742 0.340; O 1.561 3.408 -0.252; H 0.973 3.017 0.441; H 1.441 4.369 -0.219; O 3.646 1.692 -0.201; H 4.399 1.972 0.340; H 3.024 2.460 -0.230"}, {"species": "[Fe(C₆H₄O₂)(H₂O)₄]", "spin": "quintet", "spins_tried": ["quintet"], "ωB97M-V_⟨S²⟩": 6.006, "coordination_number": 6, "shape": "octahedral", "opposite_each_other": ["H₂O and H₂O", "H₂O and phenolic O of C₆H₄O₂", "H₂O and phenolic O of C₆H₄O₂"], "bonds_to_the_centre": [{"donor": "phenolic O of C₆H₄O₂", "B3LYP-D4_lengths_Å": [2.048, 2.057], "ωB97M-V_bond_orders": [0.26, 0.25]}, {"donor": "H₂O", "B3LYP-D4_lengths_Å": [2.2, 2.218, 2.232, 2.249], "ωB97M-V_bond_orders": [0.14, 0.13, 0.13, 0.12]}], "ωB97M-V_charges_e": {"Fe": 1.39, "C₆H₄O₂": -1.69, "H₂O, on average": 0.07}, "ωB97M-V_spin_on_the_centre": 3.76, "most_positive_proton": {"on": "O", "ωB97M-V_charge_e": 0.43, "B3LYP-D4_bond_length_Å": 0.971}, "ωB97M-V_levels_eV": {"highest filled": -6.963, "lowest empty": 0.54}, "ωB97M-V_dipole_D": 19.39, "ωB97M-V_SMD_solvation_energy_kJ_per_mol": -261.9, "B3LYP-D4_zero_point_energy_kJ_per_mol": 476.2, "symmetry_number": 2, "searched": {"relaxations by the learned potential": 528, "constitutions ranked by DFT": 65, "forms that DFT began to relax": 16}, "other_forms": [{"form": "[Fe(C₆H₄O₂)(H₂O)₃]", "spin": "quintet", "shape": "trigonal bipyramidal", "donors": {"phenolic O of C₆H₄O₂": 2, "H₂O": 3}, "free_energy_above_it_with_no_outer_waters_kJ_per_mol": {"ωB97M-V": 4.3, "PBE0-D3(BJ)": 0.3, "r²SCAN-D4": 6.0, "LC-ωPBE-D3(BJ)": -1.7}}, {"form": "[Fe(C₆H₅O₂)(OH)(H₂O)₂]", "spin": "quintet", "shape": "trigonal bipyramidal", "donors": {"phenolic O of C₆H₅O₂": 1, "phenolic OH of C₆H₅O₂": 1, "OH": 1, "H₂O": 2}, "the_ligands'_movable_protons_are_on": {"phenolic O, bound to the centre": 1}, "free_energy_above_it_with_no_outer_waters_kJ_per_mol": {"ωB97M-V": 5.4, "PBE0-D3(BJ)": 4.7, "r²SCAN-D4": 10.9, "LC-ωPBE-D3(BJ)": -1.0}}], "B3LYP-D4_harmonic_wavenumbers_cm⁻¹": "30 48 59 70 84 90 100 113 115 118 123 127 145 178 198 204 248 253 257 299 314 326 345 347 366 449 470 473 482 494 499 512 585 596 613 747 758 797 857 871 926 967 1040 1103 1139 1229 1284 1286 1357 1467 1514 1576 1580 1581 1583 1603 1608 3149 3154 3165 3179 3756 3757 3758 3759 3831 3832 3834 3835", "B3LYP-D4_atoms_Å": "Fe 0.000 0.000 0.000; O 1.692 0.724 -0.898; C 1.648 0.616 -2.229; C 2.686 1.029 -3.078; C 2.579 0.891 -4.473; C 1.426 0.336 -5.033; C 0.374 -0.085 -4.200; C 0.460 0.042 -2.804; O -0.504 -0.341 -1.965; H 3.586 1.463 -2.630; H 3.402 1.220 -5.115; H 1.335 0.226 -6.118; H -0.534 -0.522 -4.630; O 0.695 0.440 2.060; O -1.848 -0.880 0.806; O -1.092 1.940 0.163; O 0.815 -2.048 0.445; H -1.735 -1.673 1.355; H 1.394 -0.149 2.387; H -2.059 1.895 0.089; H 0.499 -2.721 -0.180; H 1.034 1.339 2.203; H 1.783 -2.084 0.378; H -0.925 2.482 0.950; H -2.413 -0.286 1.327", "its_clusters_with_outer_waters": [{"hydrogen_bonds_given_to_the_outer_waters": 8, "hydrogen_bonds_taken_from_them": 5, "ωB97M-V_charge_on_them_e": 0.04, "B3LYP-D4_bonds_to_the_centre_Å": {"phenolic O of C₆H₄O₂": [2.085, 2.132], "H₂O": [2.151, 2.178, 2.212, 2.26]}, "ωB97M-V_chemical_potential_less_that_with_no_outer_waters_kJ_per_mol": -51.8}], "the_first_cluster's_B3LYP-D4_atoms_Å": "Fe 0.000 0.000 0.000; O 1.767 0.646 -0.899; C 1.745 0.539 -2.241; C 2.724 1.109 -3.068; C 2.640 0.980 -4.465; C 1.578 0.278 -5.040; C 0.592 -0.297 -4.222; C 0.656 -0.170 -2.829; O -0.256 -0.703 -1.996; H 3.551 1.654 -2.608; H 3.411 1.430 -5.096; H 1.510 0.173 -6.126; H -0.243 -0.850 -4.661; O 0.507 0.706 1.997; O -1.949 -0.582 0.700; O -0.954 1.998 -0.456; O 0.711 -1.932 0.811; H -2.193 -1.538 0.587; H 1.376 0.332 2.266; H -1.925 1.890 -0.577; H 0.859 -2.565 0.078; H 0.557 1.687 2.047; H 1.561 -1.790 1.282; H -0.808 2.607 0.296; H -2.655 -0.063 0.254; O -2.773 -0.626 -2.857; H -1.815 -0.663 -2.572; H -3.104 -1.535 -2.689; O -1.287 -4.628 -3.171; H -0.595 -4.176 -2.622; H -1.268 -5.555 -2.889; O 0.517 -3.213 -1.677; H 1.376 -3.260 -2.122; H 0.191 -2.277 -1.843; O 0.317 3.466 -2.508; H -0.171 2.929 -1.844; H 0.873 2.815 -2.969; O 2.790 -0.816 2.273; H 3.319 -1.103 3.031; H 3.428 -0.449 1.601; O 2.240 3.198 -0.295; H 2.077 2.225 -0.472; H 1.814 3.629 -1.060; O 4.920 2.898 0.216; H 5.111 3.299 1.076; H 3.984 3.144 0.019; O -3.441 -3.281 -2.246; H -4.276 -3.712 -2.483; H -2.720 -3.839 -2.643; O 4.162 0.174 0.197; H 3.286 0.329 -0.254; H 4.537 1.077 0.287; O -2.593 -3.178 0.356; H -3.293 -3.473 0.957; H -2.981 -3.254 -0.551; O -3.477 1.049 -0.904; H -3.347 0.451 -1.694; H -4.396 1.354 -0.921; O 0.326 3.391 1.595; H 1.088 3.479 0.965; H 0.329 4.181 2.155"}], "run_times": ["a search by a learned potential (OrbMol-v2, with a cheap continuum), with single points and forces by B3LYP-D4 in C-PCM water in PySCF, 3 runs (28 to 32 atoms): 1,753 to 2,047 s each on 8 vCPUs (AMD EPYC, Intel Xeon).", "relaxation of the likeliest forms by B3LYP-D4 in C-PCM water, in PySCF, 4 runs (25 to 32 atoms): 818 to 3,202 s each on 16 vCPUs (AMD EPYC, Intel Xeon).", "a search by a learned potential (OrbMol-v2, with a cheap continuum), with single points by B3LYP-D4 in C-PCM water in PySCF, 2 runs (3 to 28 atoms): 18 to 1,478 s each on 8 vCPUs (AMD EPYC, Intel Xeon).", "relaxation of the likeliest forms by B3LYP-D4 in C-PCM water, in PySCF (3 atoms): 17 s on 4 vCPUs (AMD EPYC).", "vibrations by B3LYP-D4 in C-PCM water, in PySCF (3 atoms): 5 s on 4 vCPUs (AMD EPYC).", "def2-TZVPD single points in PySCF, in four functionals in SMD water, and in ωB97M-V also in C-PCM and a vacuum, 9 runs (3 to 25 atoms): 11 to 1,914 s each on 4 vCPUs (AMD EPYC, Intel Xeon).", "def2-TZVPD single points in PySCF, in four functionals in SMD water, and in ωB97M-V also in C-PCM and a vacuum, 5 runs (26 to 29 atoms): 732 to 1,274 s each on 8 vCPUs (AMD EPYC, Intel Xeon).", "vibrations by B3LYP-D4 in C-PCM water, in PySCF (29 atoms): 999 s on 32 vCPUs (Intel Xeon).", "vibrations by B3LYP-D4 in C-PCM water, in PySCF, 5 runs (22 to 26 atoms): 1,015 to 1,449 s each on 16 vCPUs (AMD EPYC, Intel Xeon).", "a search of outer waters by a learned potential (OrbMol-v2, with a cheap continuum), 3 runs (61 to 65 atoms): 1,534 to 1,892 s each on 32 vCPUs (AMD EPYC).", "relaxation with outer waters by B3LYP-D4 in C-PCM water, in PySCF, 3 runs (61 to 65 atoms): 1,442 to 1,847 s each on 32 vCPUs (AMD EPYC, Intel Xeon).", "def2-TZVPD single points in PySCF, in three functionals in SMD water, 3 runs (61 to 65 atoms): 1,580 to 2,024 s each on 32 vCPUs (AMD EPYC).", "vibrations with outer waters by B3LYP-D4 in C-PCM water, in PySCF, 10 runs (61 to 62 atoms): 1,822 to 2,663 s each on 32 vCPUs (AMD EPYC).", "relaxation of the likeliest forms by B3LYP-D4 in C-PCM water, in PySCF (22 atoms): 278 s on 8 vCPUs (AMD EPYC)."]}